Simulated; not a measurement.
{"property": "adsorption energy beyond DFT", "adsorbate": "HBr", "adsorbate_name": "hydrogen bromide", "adsorbate_formula": "HBr", "surface": "bare W(110)", "series": ["Adsorption of the hydrides of Ge, As, Se and Br on bare W(110), changing the element", "Adsorption of the hydrogen halides on bare W(110), changing the halogen", "Adsorption of HBr on the close-packed faces of bare metals, changing the metal", "Adsorption of HBr on the metals, nitrides and oxides that meet in selective deposition, changing the surface"], "definition": "The energy of the slab with one adsorbate, less those of the relaxed clean slab and the free adsorbate, so that a negative one means binding. It has no zero-point, thermal or spin–orbit term.", "slab": "The slab was cut from the bulk crystal, with 4 atomic layers. The lowest 2 are held at the bulk's places. Its cell has 64 W, and one adsorbate on one side, which is 0.88 per nm².", "structures": "A value beyond DFT is from single points on r²SCAN+rVV10's lattice and structures, and not at its own minimum. The structure with the adsorbate is the lowest found in which it stays whole, from poses that learned potentials proposed. Its Br is bonded to 2 W of the surface.", "methods": {"RPA": "Exact exchange and the RPA's correlation on PBEsol's orbitals, with PAW, cutoffs of 570 eV for the orbitals and 200 eV for the response, and the DFT code's own corrections for that cutoff and for the mesh. It takes the whole slab, without spin, in a cell 22 Å high, with a shifted 2×2 mesh, and the free adsorbate in a box. The slab has Fermi–Dirac smearing of 0.1 eV.", "the functionals": "Plane-wave PAW DFT, with a dipole correction and Gaussian smearing of 0.2 eV, extrapolated to none. r²SCAN+rVV10 relaxed the slabs at a cutoff of 570 eV with a Γ-centred 3×3 mesh. rev-vdW-DF2, vdW-DF2 and RPBE each relaxed the lowest structure and its references again, with no search of its own (so a looser form may be lower in it) and with the slab scaled to its own lattice, at 510 eV (570 for vdW-DF2). The free adsorbate is in a box, at Γ with 0.01 eV of smearing. The DFT code's cutoffs are the middle of a smooth edge, and its single points have its search for lower electronic states. The slab's runs have no spin."}, "known_errors": {"beyond DFT": "This sort of face and adsorbate is unchecked against measurements. Against 16 measured energies of NH₃ and small organic molecules on Cu, Ag, Au and Pt, RPA erred by 0.12 eV (18%) on average, and missed our marks for changes between like cases; r²SCAN+rVV10 erred by 0.22 eV (31%) in the same cases. In tests of convergence alone, a finer mesh or a higher response cutoff moved the RPA by 0.01 eV (1%) on average.", "the functionals": "Against 16 measured energies of NH₃ and small organic molecules on Cu, Ag, Au and Pt, r²SCAN+rVV10 failed our check. It missed them by 0.22 eV on average (31% of their mean), always binding too strongly, and changes between like cases by 0.22 eV (42%). The other methods' errors in the energies were 11% in rev-vdW-DF2, 34% in vdW-DF2 and 55% in RPBE (4 cases). None of those adsorbates had Br. Against the RPA on its own structures, on Cu, Ru, Mo and TiN, r²SCAN+rVV10 bound molecules more strongly by 0.42 eV on average (44%, in 38 cases), and atoms and radicals by 0.45 eV (12%, in 17). rev-vdW-DF2 did so by 21% and 13%. In 70 random cases, two searches that were at least as thorough as this one differed by over 0.05 eV in five (by up to 1.2 eV, or about 50%), and in a sixth only one of them found a minimum with the molecule whole. So a lower structure is missed in a few per cent or more. In 25 cases, 1.3 to 2 times the area moved the energy by 0.02 eV on average (1%), and 0.19 at most. On ten metallic faces two more held layers moved CO's and O's energies by 0.06 eV on average (2%), and by 0.13 at most."}, "notes": ["In r²SCAN+rVV10 the search also met a lower product of a reaction, so the whole adsorbate is at best metastable."], "adsorption_energy_eV": {"RPA": -0.27, "r²SCAN+rVV10": -0.53, "rev-vdW-DF2": -0.43, "vdW-DF2": -0.22, "RPBE": -0.03}, "agreement": "All the methods agree on the sign.", "structure": {"about": "In Å, from the slab's nearest atom, with z along the outward normal.", "cell_ang": [[10.951, 0.0, 0.0], [-3.65, 10.325, 0.0], [0.0, 0.0, 24.0]], "adsorbate": ["Br 0.35 -1.31 2.38", "H 1.65 -0.93 2.97"], "nearest_atoms_of_the_slab": ["W 0.00 0.00 0.00", "W 0.96 -2.61 0.00", "W 2.79 0.00 -0.07", "W -1.83 -2.62 -0.06", "W 3.68 -2.58 -0.04", "W -2.73 -0.03 -0.04", "W 1.85 2.57 -0.04", "W -0.89 2.56 -0.04", "W -0.89 -5.19 -0.04", "W -0.89 -1.31 -2.20"]}, "run_times": ["the RPA on PBEsol's orbitals, in the DFT code, 2 runs (64 to 66 atoms): 197 to 204 s each on one H200.", "the RPA on PBEsol's orbitals, for the free adsorbate, in the DFT code (2 atoms): 16 s on one H200."]}